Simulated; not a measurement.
{"formula": "AuSnGeTe3", "space_group": "P2_1/m", "property": "electric field gradients and quadrupole couplings", "method": {"name": "r²SCAN+rVV10", "program": "dft", "known_error": "These runs use's own PAW data, which differ from the ground state's."}, "notes": ["The gradients are for atoms at rest. Vzz is the tensor's principal value of largest size. A coupling is the size of eQVzz/h, for the isotope's tabulated quadrupole moment Q (Stone, IAEA, INDC(NDS)-0833, 2021). A site's number counts its element's sites in the structure's order.", "Spin–orbit coupling is left out, which can move the gradients at and beside Au, Sn and Te. In our tests it moved some heavy elements' by next to nothing, and Bi's in Bi₂Se₃ by over half."], "caution": "Some of these results are doubtful; see the notes after them.", "structure": {"cell": {"a": 8.373, "b": 4.318, "c": 9.304, "beta": 99.28}, "sites": [["Au", "2e", 0.1023, 0.25, 0.0076], ["Sn", "2e", 0.1554, 0.25, 0.6915], ["Ge", "2e", 0.6486, 0.25, 0.6419], ["Te", "2e", 0.1181, 0.25, 0.3658], ["Te", "2e", 0.5833, 0.25, 0.319], ["Te", "2e", 0.709, 0.25, 0.9556]], "relaxed_in": "r²SCAN+rVV10", "starting_structure": "a calculated one from the Alexandria database"}, "values": {"sites": {"Au": {"Vzz_1e21_V_per_m2": -24.6, "asymmetry": 0.88, "Vzz_axis": "along b", "isotope": "197Au", "quadrupole_coupling_size_MHz": 326, "highest_NQR_line_MHz": 183}, "Sn": {"Vzz_1e21_V_per_m2": -6.25, "asymmetry": 0.24}, "Ge": {"Vzz_1e21_V_per_m2": -3.73, "asymmetry": 0.08, "isotope": "73Ge", "quadrupole_coupling_size_MHz": 17.7, "highest_NQR_line_MHz": 2.94}, "Te1": {"Vzz_1e21_V_per_m2": 5.63, "asymmetry": 0.68}, "Te2": {"Vzz_1e21_V_per_m2": -17.3, "asymmetry": 0.26}, "Te3": {"Vzz_1e21_V_per_m2": -18.9, "asymmetry": 0.33}}}, "ground_state": {"method": "r²SCAN+rVV10", "program": "dft", "energy_above_hull_meV_per_atom": 58, "magnetic_order": "none"}, "notes_on_the_results": {"notes": ["By Löwdin's projections in the DFT code, Au's d orbitals hold 9.66 electrons, and dxy + dx²−y² − (dxz + dyz)/2 − dz² is +0.09, with z along the axis of Vzz. These counts move charge from anions to cations, so they compare only between sites with like neighbours, and to about 0.03 electron. A positive imbalance makes Vzz more positive, but uneven p orbitals, which aren't counted, often outweigh it.", "The gradient at Au is less sure than the known error says. Those of linear gold(I) were 11 to 38% too small, and those of square-planar gold(III) up to 1.9 mm/s off, most of all where the measured one is near zero.", "At Sn, Ge, Te1, Te2 and Te3, a coarser mesh of k-points may change the gradient by up to a quarter, or by 0.04 × 10²¹ V/m² where it is small.", "Where the asymmetry is near 1, Vzz's sign and axis say little."]}, "run_times": {"this_property": ["r²SCAN+rVV10 single point with electric field gradients (12 atoms, 560 k-points): 67 s on 16 vCPUs (Intel Xeon).", "r²SCAN+rVV10 single point with electric field gradients on a coarser k-mesh as a check (12 atoms, 252 k-points): 71 s on 4 vCPUs (Intel Xeon).", "r²SCAN+rVV10 single point (12 atoms, 252 k-points): 24 s on 16 vCPUs (AMD EPYC).", "Together these used 29 vCPU-minutes."]}}